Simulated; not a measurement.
{"formula": "NiC4N6", "space_group": "P4_2/mnm", "property": "infrared spectrum", "method": {"name": "r²SCAN, from the harmonic vibrations at Γ and the Born charges, with those charges from Berry phases, and with the electronic permittivity in HSE06", "program": "dft", "known_error": "In our tests of r²SCAN on 200 measured infrared and Raman lines of 41 crystals, half of the frequencies were within 1.6% and nine in ten within 7%, soft ones worst, but no intensity was compared with a measurement; none of those tests was on a magnet."}, "notes": ["In our tests HSE06's electronic permittivity was 5% below the measured one in MnO, and 7 to 25% below PBEsol+U's in four oxides.", "By symmetry, the optical modes are 5A1g + 3B1g + 5B2g + 7Eg, seen in Raman spectra alone; 5A2u + 9Eu, seen in infrared spectra alone; and 2A1u + 3A2g + 6B1u + 2B2u, seen in neither.", "Only a few kinds of bond are examined in naming a mode's motion, so it may also stretch others.", "The lines are at their harmonic, transverse frequencies. Stability away from Γ wasn't calculated. Intensities are areas, averaged over directions and for a mole of the formula as it's written. A relative one has the largest as 100, and is null where symmetry forbids the line. Brackets give the direction of the field that is absorbed. Only the main shares of the kinetic energy are given.", "The remaining notes are on the crystal's structure and ground state.", "r²SCAN can choose the wrong magnetic order, or give one to a crystal that really has none."], "caution": "Some of these results are doubtful; see the notes after them.", "structure": {"cell": {"a": 6.659, "c": 7.284}, "sites": [["Ni", "2a", 0, 0, 0], ["C", "8j", 0.2986, 0.2986, 0.1547], ["N", "4f", 0.229, 0.229, 0], ["N", "8j", 0.3523, 0.3523, 0.2982]], "relaxed_in": "r²SCAN", "starting_structure": "a calculated one from the Materials Cloud three-dimensional crystals database, as copied in the data set Massive Atomic Diversity"}, "values": {"infrared_active_lines": 14, "strongest_line_cm-1": 2274, "its_intensity_km_per_mol": 4291, "total_intensity_km_per_mol": 6137, "highest_polar_longitudinal_frequency_cm-1": 2353, "lines": [{"frequency_cm-1": 21, "symmetry": "B1g", "relative_intensity": null, "raman_active": true, "kinetic_energy": "N 62%, C 38%", "motion": "shifts C₂N₃ groups"}, {"frequency_cm-1": 69, "symmetry": "Eg", "relative_intensity": null, "raman_active": true, "kinetic_energy": "N 74%, C 26%"}, {"frequency_cm-1": 116, "symmetry": "A2g", "relative_intensity": null, "raman_active": false, "kinetic_energy": "N 95%", "motion": "turns C₂N₃ groups"}, {"frequency_cm-1": 130, "symmetry": "B1u", "relative_intensity": null, "raman_active": false, "kinetic_energy": "N 47%, C 29%, Ni 24%", "motion": "shifts C₂N₃ groups"}, {"frequency_cm-1": 150, "symmetry": "Eu (⊥ c)", "relative_intensity": 0, "raman_active": false, "kinetic_energy": "N 50%, Ni 50%"}, {"frequency_cm-1": 151, "symmetry": "Eu (⊥ c)", "relative_intensity": 0, "raman_active": false, "kinetic_energy": "N 58%, C 30%", "motion": "shifts C₂N₃ groups"}, {"frequency_cm-1": 158, "symmetry": "Eg", "relative_intensity": null, "raman_active": true, "kinetic_energy": "N 81%, C 19%", "motion": "turns C₂N₃ groups"}, {"frequency_cm-1": 161, "symmetry": "A1u", "relative_intensity": null, "raman_active": false, "kinetic_energy": "N 82%, C 18%", "motion": "turns C₂N₃ groups"}, {"frequency_cm-1": 165, "symmetry": "B2u", "relative_intensity": null, "raman_active": false, "kinetic_energy": "N 80%, C 20%", "motion": "turns C₂N₃ groups"}, {"frequency_cm-1": 166, "symmetry": "A2g", "relative_intensity": null, "raman_active": false, "kinetic_energy": "N 62%, C 38%", "motion": "shifts C₂N₃ groups"}, {"frequency_cm-1": 224, "symmetry": "A1g", "relative_intensity": null, "raman_active": true, "kinetic_energy": "N 53%, C 47%", "motion": "shifts C₂N₃ groups"}, {"frequency_cm-1": 227, "symmetry": "B1g", "relative_intensity": null, "raman_active": true, "kinetic_energy": "N 100%", "motion": "turns C₂N₃ groups"}, {"frequency_cm-1": 237, "symmetry": "Eu (⊥ c)", "relative_intensity": 4, "raman_active": false, "kinetic_energy": "Ni 50%, N 46%"}, {"frequency_cm-1": 242, "symmetry": "Eg", "relative_intensity": null, "raman_active": true, "kinetic_energy": "N 72%, C 28%"}, {"frequency_cm-1": 247, "symmetry": "A2u (∥ c)", "relative_intensity": 0, "raman_active": false, "kinetic_energy": "N 51%, Ni 29%, C 20%", "motion": "turns C₂N₃ groups"}, {"frequency_cm-1": 264, "symmetry": "B1u", "relative_intensity": null, "raman_active": false, "kinetic_energy": "Ni 59%, N 34%"}, {"frequency_cm-1": 277, "symmetry": "Eu (⊥ c)", "relative_intensity": 1, "raman_active": false, "kinetic_energy": "Ni 49%, N 34%, C 17%"}, {"frequency_cm-1": 283, "symmetry": "B2g", "relative_intensity": null, "raman_active": true, "kinetic_energy": "N 58%, C 42%", "motion": "shifts C₂N₃ groups"}, {"frequency_cm-1": 287, "symmetry": "Eu (⊥ c)", "relative_intensity": 0, "raman_active": false, "kinetic_energy": "N 76%, C 15%", "motion": "bends C₂N₃ groups"}, {"frequency_cm-1": 305, "symmetry": "A1g", "relative_intensity": null, "raman_active": true, "kinetic_energy": "N 97%", "motion": "bends C₂N₃ groups"}, {"frequency_cm-1": 314, "symmetry": "B2g", "relative_intensity": null, "raman_active": true, "kinetic_energy": "N 89%", "motion": "bends C₂N₃ groups"}, {"frequency_cm-1": 332, "symmetry": "B1u", "relative_intensity": null, "raman_active": false, "kinetic_energy": "N 63%, C 21%, Ni 16%", "motion": "turns C₂N₃ groups"}, {"frequency_cm-1": 334, "symmetry": "A2u (∥ c)", "relative_intensity": 2, "raman_active": false, "kinetic_energy": "N 48%, Ni 39%", "motion": "stretches Ni–N"}, {"frequency_cm-1": 501, "symmetry": "Eg", "relative_intensity": null, "raman_active": true, "kinetic_energy": "C 82%, N 18%", "motion": "bends C₂N₃ groups"}, {"frequency_cm-1": 503, "symmetry": "A1u", "relative_intensity": null, "raman_active": false, "kinetic_energy": "C 82%, N 18%", "motion": "bends C₂N₃ groups"}, {"frequency_cm-1": 508, "symmetry": "B1u", "relative_intensity": null, "raman_active": false, "kinetic_energy": "C 77%, N 22%", "motion": "bends C₂N₃ groups"}, {"frequency_cm-1": 511, "symmetry": "Eg", "relative_intensity": null, "raman_active": true, "kinetic_energy": "C 80%, N 20%", "motion": "bends C₂N₃ groups"}, {"frequency_cm-1": 515, "symmetry": "B2u", "relative_intensity": null, "raman_active": false, "kinetic_energy": "C 80%, N 20%", "motion": "bends C₂N₃ groups"}, {"frequency_cm-1": 516, "symmetry": "A2u (∥ c)", "relative_intensity": 2, "raman_active": false, "kinetic_energy": "C 75%, N 24%", "motion": "bends C₂N₃ groups"}, {"frequency_cm-1": 517, "symmetry": "B1g", "relative_intensity": null, "raman_active": true, "kinetic_energy": "C 62%, N 38%", "motion": "bends C₂N₃ groups"}, {"frequency_cm-1": 520, "symmetry": "Eu (⊥ c)", "relative_intensity": 2, "raman_active": false, "kinetic_energy": "C 59%, N 41%", "motion": "bends C₂N₃ groups"}, {"frequency_cm-1": 529, "symmetry": "A2g", "relative_intensity": null, "raman_active": false, "kinetic_energy": "C 57%, N 43%", "motion": "bends C₂N₃ groups"}, {"frequency_cm-1": 693, "symmetry": "Eu (⊥ c)", "relative_intensity": 0, "raman_active": false, "kinetic_energy": "C 69%, N 31%", "motion": "bends C₂N₃ groups"}, {"frequency_cm-1": 697, "symmetry": "A1g", "relative_intensity": null, "raman_active": true, "kinetic_energy": "C 69%, N 31%", "motion": "bends C₂N₃ groups"}, {"frequency_cm-1": 702, "symmetry": "B2g", "relative_intensity": null, "raman_active": true, "kinetic_energy": "C 67%, N 33%", "motion": "bends C₂N₃ groups"}, {"frequency_cm-1": 999, "symmetry": "B2g", "relative_intensity": null, "raman_active": true, "kinetic_energy": "N 85%, C 15%", "motion": "stretches C–N symmetrically"}, {"frequency_cm-1": 1000, "symmetry": "Eu (⊥ c)", "relative_intensity": 3, "raman_active": false, "kinetic_energy": "N 84%, C 16%", "motion": "stretches C–N symmetrically"}, {"frequency_cm-1": 1011, "symmetry": "A1g", "relative_intensity": null, "raman_active": true, "kinetic_energy": "N 84%, C 16%", "motion": "stretches C–N symmetrically"}, {"frequency_cm-1": 1369, "symmetry": "Eg", "relative_intensity": null, "raman_active": true, "kinetic_energy": "N 97%", "motion": "stretches C–N antisymmetrically"}, {"frequency_cm-1": 1371, "symmetry": "A2u (∥ c)", "relative_intensity": 14, "raman_active": false, "kinetic_energy": "N 97%", "motion": "stretches C–N antisymmetrically"}, {"frequency_cm-1": 1375, "symmetry": "B1u", "relative_intensity": null, "raman_active": false, "kinetic_energy": "N 98%", "motion": "stretches C–N antisymmetrically"}, {"frequency_cm-1": 2274, "symmetry": "A2u (∥ c)", "relative_intensity": 100, "raman_active": false, "kinetic_energy": "C 63%, N 37%", "motion": "stretches C–N"}, {"frequency_cm-1": 2274, "symmetry": "Eg", "relative_intensity": null, "raman_active": true, "kinetic_energy": "C 63%, N 37%", "motion": "stretches C–N"}, {"frequency_cm-1": 2310, "symmetry": "B1u", "relative_intensity": null, "raman_active": false, "kinetic_energy": "C 64%, N 36%", "motion": "stretches C–N"}, {"frequency_cm-1": 2331, "symmetry": "Eu (⊥ c)", "relative_intensity": 15, "raman_active": false, "kinetic_energy": "C 65%, N 35%", "motion": "stretches C–N"}, {"frequency_cm-1": 2331, "symmetry": "A1g", "relative_intensity": null, "raman_active": true, "kinetic_energy": "C 65%, N 35%", "motion": "stretches C–N"}, {"frequency_cm-1": 2348, "symmetry": "B2g", "relative_intensity": null, "raman_active": true, "kinetic_energy": "C 65%, N 35%", "motion": "stretches C–N"}]}, "ground_state": {"method": "r²SCAN", "program": "dft", "energy_above_hull_meV_per_atom": 323, "magnetic_order": "ferromagnetic"}, "notes_on_the_results": {"notes": ["The Born charges, as means over directions and each element's atoms, are 1.99 for Ni, 1.19 for C and −1.13 for N. A line's dipole needn't follow from the mean Born charges, since their principal values run from 1.53 to 2.33 for Ni, from 0.11 to 3.14 for C and from −3.18 to −0.22 for N.", "The lowest vibration at Γ, at 21 cm⁻¹, is too near zero to tell whether the crystal would distort.", "The remaining notes are on the crystal's structure and ground state.", "Without a U, the gap in r²SCAN of a compound with moments on an open d shell can be several times too narrow."]}, "run_times": {"this_property": ["r²SCAN finite-difference Γ-point phonons with their ground state (22 atoms, 48 k-points, spin-polarised): 1.8 min on 16 vCPUs (AMD EPYC).", "r²SCAN single point with Berry-phase polarisation, 14 runs (22 atoms, 100 k-points, spin-polarised): 7 to 25 s each on 16 vCPUs, summing to 4.2 min.", "HSE06 single point (22 atoms, 3×3×3 k-mesh, spin-polarised): 30 s on 16 vCPUs (AMD EPYC).", "HSE06 DFPT permittivity and Born charges with their ground state (22 atoms, 3×3×3 k-mesh, further k-points of its own for the field's response, spin-polarised): 6.2 min on 32 vCPUs (Intel Xeon).", "Together these used 5.1 vCPU-hours."]}}